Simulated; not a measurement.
{"material": "amorphous SiO₂/largely crystalline HfO₂ with an oxide layer of 75% Gd and 25% Mg", "family": "dipole layers between amorphous silica and largely crystalline hafnia", "design": {"dopant": "Gd", "codopant": "Mg", "share": 25}, "added_cations_1e14_per_cm2": {"Gd": 5.44, "Mg": 1.81}, "method": "Learned potentials made this structure. NEP89 quenched the two films, and PET-MAD relaxed them, and then, with every mass set to 25 u, melted the middle of the stack at 5000 K, held it at 3200 K for 4.5 ps, cooled it to 1400 K in 9 ps and then to 100 K, and relaxed it. r²SCAN in VASP at 420 eV (PAW, Γ point, dipole correction) then relaxed it for up to 12 steps, towards 0.12 eV/Å. Atoms tagged 0 stayed where the potentials put them, and those tagged 2 moved as one body. A threshold shift is the vacuum step of a blank, which is the same stack with a layer of HfO₂, less this stack's. The learned potential is poor for open 4f shells, so it melted Y in place of Gd, and only the DFT relaxation tells the two apart. There Gd is trivalent, with its 4f electrons held in the core, so their levels are left out of the gap. Our DFT code has no PAW file of Eu, Gd or Yb with 4f in the core, so VASP calculated these cells. The undoped ones are our DFT code's.", "check_against_measurements": "This method missed its check: for six elements, differences between mean shifts were 0.32 V off, where 0.25 was allowed and predicting no change gives 0.44. That supports a large change's direction, and not its size. The other quantities are unchecked. Measured with Gd alone, in other stacks: about −0.35 V from a cap of unknown dose, though +0.11 V without the gate's silicon overlayer (Caraveo-Frescas et al., Applied Physics Letters, 2012).", "limits": "There is no silicon channel, gate metal or fixed charge, and the layer was put at the interface by hand. The potentials have no explicit long-range electrostatics. PET-MAD's energies favour large dipoles more than r²SCAN's do, so it probably exaggerates differences between layers. The slab's free faces can set its gap. The melt's height is fixed by an assumed volume for each oxide, which the added thickness mostly repeats.", "note": "This is one small glass. Its step scatters from glass to glass by 0.6 to 1.2 V, depending on the layer, so only the mean of many is a prediction. A state's shares are of its weight inside VASP's PAW spheres, and another division would give other shares.", "zero_of_the_shifts": "The blank only adds HfO₂ to HfO₂, which should shift nothing, yet its vacuum step lies 0.26 ± 0.05 V from that of the stack with no layer, for an unknown cause. So the zero of these shifts is unsure by about that much, and those from the blank were mostly more negative than the measured ones.", "threshold_shift_of_all_cells_V": {"mean": -0.456, "standard_error": 0.075, "cells": 126, "mean_from_the_stack_with_no_layer": -0.186}, "r2SCAN": {"vacuum_step_hafnia_less_silica_eV": -0.644, "slab_gap_eV": 2.023, "highest_filled_state_shares": {"O": 0.88, "Si": 0.0, "Hf": 0.01, "Gd": 0.11, "Mg": 0.0}, "lowest_empty_state_shares": {"O": 0.56, "Si": 0.39, "Hf": 0.0, "Gd": 0.04, "Mg": 0.0}, "threshold_shift_V": -0.738, "largest_force_left_eV_per_angstrom": 0.069, "dopants": {"Gd": {"effective_coordination_number": 5.08, "oxygen_bond_angstrom": 2.286, "share_of_its_oxygens_on_Si": 0.36, "share_of_its_oxygens_on_Hf": 0.52}, "Mg": {"effective_coordination_number": 3.45, "oxygen_bond_angstrom": 1.961, "share_of_its_oxygens_on_Si": 0.75, "share_of_its_oxygens_on_Hf": 0.0}}, "Si_O_Si_bridges": 42, "oxygens_on_one_Si": 11, "O_O_bonds": 0}, "structure_from_the_learned_potentials": {"cell_angstrom": [10.5, 10.5, 29.0], "elements": "O O O O O O O O Si O Si O O O Si O Si O O Si O Si O O Si Si Si O O O Si O O O Si O Si O O O Si O O O O O O O O Si Si Si Si O Si O O O O Si O O Si O Si O Si O O O Si Si Hf O O Hf Hf O O O O Hf O O O O O Hf O Hf O O O O Hf O O Hf O Hf O Hf O O O O O O Hf O O O O Hf Hf Hf O Hf O O Hf O O O Hf O Hf O O O Hf Hf O O Hf O Hf O O O Hf O Hf O O Gd O O O O Mg Gd Gd O O O Mg Gd O Gd O O Gd", "tags": "0010101011011011001010000001111001010101011010001010001011110011101010112121222212122121111211212112121222112222121121221121221221221121111212111111111111111111111", "positions_angstrom": [[5.346, 7.885, 5.546], [6.791, 5.822, 5.947], [9.303, 0.324, 10.038], [0.037, 2.566, 6.762], [0.569, 0.88, 16.245], [3.437, 4.273, 8.181], [0.851, 3.683, 11.829], [1.665, 0.792, 5.794], [3.797, 8.934, 11.364], [6.711, 10.31, 10.58], [1.586, 2.216, 6.556], [7.447, 5.175, 10.085], [0.01, 8.739, 11.05], [2.336, 8.826, 7.292], [7.767, 0.76, 9.628], [1.819, 4.604, 14.136], [7.77, 0.373, 6.395], [4.191, 5.452, 5.922], [6.615, 1.731, 13.45], [1.474, 7.513, 7.769], [3.598, 0.025, 11.734], [8.383, 5.905, 6.216], [7.542, 0.557, 7.99], [5.347, 9.317, 7.742], [9.937, 8.491, 6.006], [5.214, 8.133, 8.857], [2.143, 9.734, 5.931], [0.11, 2.504, 14.052], [5.237, 8.598, 12.038], [3.966, 8.596, 9.776], [10.104, 10.314, 11.406], [5.153, 6.782, 7.942], [8.458, 3.424, 8.081], [6.055, 3.993, 11.962], [2.932, 2.97, 8.996], [2.477, 8.036, 11.75], [5.375, 6.476, 6.345], [7.896, 8.474, 12.134], [8.534, 5.994, 7.841], [3.522, 2.604, 10.351], [9.028, 3.075, 6.583], [6.757, 9.043, 17.984], [10.008, 4.764, 9.715], [8.937, 9.77, 6.096], [0.558, 6.234, 11.678], [9.098, 7.178, 5.469], [3.725, 9.862, 5.49], [1.899, 6.135, 6.989], [7.253, 2.156, 10.178], [8.52, 4.809, 8.952], [6.641, 8.792, 11.198], [2.922, 4.879, 6.75], [5.168, 9.394, 6.114], [10.449, 7.977, 7.46], [7.983, 7.398, 13.38], [0.84, 8.941, 5.227], [6.486, 7.906, 9.834], [1.087, 0.498, 11.63], [7.82, 4.273, 15.208], [1.401, 3.265, 13.331], [6.382, 10.398, 5.681], [2.355, 1.893, 7.942], [1.124, 7.605, 10.908], [2.348, 10.113, 14.0], [7.294, 4.928, 11.722], [8.192, 1.866, 5.887], [2.316, 0.539, 12.702], [2.261, 3.598, 5.958], [1.531, 7.25, 9.372], [8.988, 4.465, 5.732], [10.277, 4.773, 11.314], [10.205, 2.134, 15.632], [3.872, 2.384, 23.348], [4.321, 7.499, 16.21], [2.584, 4.138, 23.718], [5.2, 7.586, 18.001], [1.207, 4.136, 22.248], [0.085, 9.387, 21.951], [7.865, 5.88, 21.757], [7.859, 9.382, 21.757], [3.956, 4.097, 19.828], [3.869, 9.384, 23.348], [4.122, 9.531, 17.858], [5.338, 5.886, 21.95], [5.023, 7.635, 23.769], [6.969, 2.817, 17.908], [2.611, 9.385, 21.765], [5.345, 4.12, 18.214], [1.417, 4.231, 20.134], [0.168, 3.996, 18.458], [8.714, 1.465, 15.425], [7.829, 7.633, 23.709], [9.677, 2.124, 18.785], [6.642, 4.236, 20.066], [1.206, 7.638, 22.25], [9.448, 5.71, 17.954], [2.578, 0.635, 23.72], [2.829, 9.334, 19.612], [6.248, 0.568, 16.426], [3.875, 5.884, 23.346], [9.243, 7.628, 19.631], [6.458, 4.136, 22.243], [6.915, 0.641, 19.89], [10.27, 7.637, 23.773], [5.025, 4.135, 23.77], [2.581, 7.638, 23.721], [4.859, 4.096, 16.24], [7.393, 8.003, 14.786], [9.118, 9.384, 23.341], [2.615, 5.888, 21.764], [0.087, 2.387, 21.952], [5.334, 9.387, 21.953], [4.012, 0.491, 19.932], [9.12, 2.386, 23.341], [5.486, 0.517, 18.233], [0.454, 0.657, 18.244], [5.021, 0.636, 23.772], [3.014, 2.298, 19.691], [7.828, 0.638, 23.706], [10.268, 0.636, 23.77], [0.149, 7.474, 18.156], [1.433, 0.504, 20.07], [7.831, 4.138, 23.718], [6.713, 7.578, 20.127], [6.451, 0.637, 22.24], [7.861, 2.394, 21.758], [7.941, 9.209, 19.633], [0.09, 5.888, 21.957], [10.272, 4.134, 23.772], [9.534, 8.046, 16.662], [1.204, 0.636, 22.248], [9.119, 5.884, 23.344], [1.664, 2.425, 18.254], [9.164, 4.237, 19.896], [6.454, 7.636, 22.24], [1.511, 5.79, 17.969], [2.774, 5.846, 19.657], [3.985, 7.655, 19.665], [1.486, 9.228, 17.937], [2.613, 2.383, 21.766], [8.003, 5.909, 19.568], [5.335, 2.387, 21.952], [7.938, 2.597, 19.616], [1.453, 7.592, 20.057], [4.103, 5.786, 18.074], [5.596, 1.982, 11.592], [9.269, 0.139, 12.699], [10.39, 3.481, 16.495], [7.086, 6.221, 12.677], [8.878, 4.436, 12.075], [8.567, 1.736, 13.389], [8.3, 6.086, 15.995], [6.513, 2.675, 15.452], [1.783, 7.19, 15.304], [4.455, 2.235, 18.186], [9.231, 10.086, 18.366], [0.769, 6.36, 13.882], [3.128, 5.583, 16.043], [9.387, 6.767, 13.889], [8.082, 9.753, 16.134], [6.719, 6.008, 17.91], [2.565, 2.127, 13.118], [2.687, 9.022, 15.833]]}, "structure_after_r2SCAN": {"cell_angstrom": [10.5, 10.5, 29.0], "elements": "O O O O O O O O Si O Si O O O Si O Si O O Si O Si O O Si Si Si O O O Si O O O Si O Si O O O Si O O O O O O O O Si Si Si Si O Si O O O O Si O O Si O Si O Si O O O Si Si Hf O O Hf Hf O O O O Hf O O O O O Hf O Hf O O O O Hf O O Hf O Hf O Hf O O O O O O Hf O O O O Hf Hf Hf O Hf O O Hf O O O Hf O Hf O O O Hf Hf O O Hf O Hf O O O Hf O Hf O O Gd O O O O Mg Gd Gd O O O Mg Gd O Gd O O Gd", "tags": "0010101011011011001010000001111001010101011010001010001011110011101010112121222212122121111211212112121222112222121121221121221221221121111212111111111111111111111", "positions_angstrom": [[5.346, 7.885, 5.546], [6.791, 5.822, 5.947], [9.356, 0.183, 9.89], [0.037, 2.566, 6.762], [0.31, 0.631, 16.041], [3.437, 4.273, 8.181], [0.778, 3.569, 11.695], [1.665, 0.792, 5.794], [3.784, 8.896, 11.336], [6.731, 10.27, 10.502], [1.586, 2.216, 6.556], [7.386, 5.097, 10.037], [0.016, 8.648, 11.027], [2.336, 8.826, 7.292], [7.836, 0.707, 9.606], [1.61, 4.484, 14.024], [7.77, 0.373, 6.395], [4.191, 5.452, 5.922], [6.453, 1.434, 13.28], [1.474, 7.513, 7.769], [3.575, -0.007, 11.651], [8.383, 5.905, 6.216], [7.542, 0.557, 7.99], [5.347, 9.317, 7.742], [9.937, 8.491, 6.006], [5.214, 8.133, 8.857], [2.143, 9.734, 5.931], [-0.033, 2.333, 13.874], [5.235, 8.595, 11.994], [3.951, 8.573, 9.749], [10.117, 10.233, 11.292], [5.153, 6.782, 7.942], [8.458, 3.424, 8.081], [6.052, 3.84, 11.947], [2.932, 2.97, 8.996], [2.494, 7.966, 11.727], [5.375, 6.476, 6.345], [7.885, 8.415, 12.08], [8.534, 5.994, 7.841], [3.519, 2.607, 10.35], [9.028, 3.075, 6.583], [6.49, 8.806, 17.778], [10.006, 4.795, 9.668], [8.937, 9.77, 6.096], [0.557, 6.162, 11.657], [9.098, 7.178, 5.469], [3.725, 9.862, 5.49], [1.899, 6.135, 6.989], [7.423, 2.099, 10.242], [8.52, 4.809, 8.952], [6.639, 8.772, 11.159], [2.922, 4.879, 6.75], [5.168, 9.394, 6.114], [10.449, 7.977, 7.46], [7.847, 7.289, 13.271], [0.84, 8.941, 5.227], [6.49, 7.877, 9.807], [1.081, 0.448, 11.472], [7.647, 4.037, 14.843], [1.252, 3.137, 13.214], [6.382, 10.398, 5.681], [2.355, 1.893, 7.942], [1.141, 7.53, 10.896], [2.252, 10.012, 13.845], [7.242, 4.824, 11.668], [8.192, 1.866, 5.887], [2.265, 0.482, 12.589], [2.261, 3.598, 5.958], [1.547, 7.201, 9.359], [8.988, 4.465, 5.732], [10.25, 4.729, 11.26], [9.999, 1.919, 15.425], [3.557, 2.106, 23.084], [4.165, 7.264, 16.037], [2.268, 3.859, 23.454], [4.97, 7.322, 17.856], [0.892, 3.857, 21.984], [-0.231, 9.108, 21.687], [7.549, 5.601, 21.493], [7.544, 9.102, 21.492], [3.656, 3.826, 19.596], [3.554, 9.106, 23.084], [3.866, 9.252, 17.68], [5.022, 5.606, 21.686], [4.708, 7.356, 23.505], [6.752, 2.642, 17.664], [2.296, 9.106, 21.501], [5.08, 3.85, 18.023], [1.127, 3.967, 19.889], [-0.105, 3.73, 18.248], [8.503, 1.29, 15.201], [7.514, 7.354, 23.445], [9.402, 1.87, 18.53], [6.352, 3.957, 19.831], [0.891, 7.358, 21.986], [9.21, 5.448, 17.763], [2.263, 0.356, 23.455], [2.542, 9.072, 19.397], [5.993, 0.352, 16.258], [3.559, 5.606, 23.082], [8.941, 7.355, 19.396], [6.143, 3.857, 21.979], [6.632, 0.382, 19.646], [9.954, 7.358, 23.509], [4.71, 3.856, 23.506], [2.266, 7.359, 23.457], [4.651, 3.872, 16.052], [7.175, 7.847, 14.641], [8.802, 9.106, 23.076], [2.299, 5.61, 21.5], [-0.228, 2.108, 21.688], [5.018, 9.108, 21.689], [3.726, 0.223, 19.711], [8.804, 2.107, 23.077], [5.213, 0.231, 18.036], [0.183, 0.399, 18.03], [4.705, 0.357, 23.508], [2.747, 2.026, 19.459], [7.512, 0.358, 23.441], [9.952, 0.357, 23.505], [-0.1, 7.205, 17.954], [1.14, 0.237, 19.84], [7.515, 3.859, 23.454], [6.401, 7.303, 19.863], [6.135, 0.358, 21.976], [7.546, 2.115, 21.493], [7.671, 8.931, 19.405], [-0.225, 5.609, 21.692], [9.957, 3.855, 23.507], [9.286, 7.803, 16.496], [0.889, 0.357, 21.984], [8.804, 5.605, 23.079], [1.401, 2.143, 18.032], [8.872, 3.958, 19.661], [6.138, 7.358, 21.975], [1.271, 5.539, 17.744], [2.502, 5.58, 19.424], [3.675, 7.396, 19.462], [1.218, 8.996, 17.74], [2.297, 2.104, 21.502], [7.74, 5.638, 19.342], [5.02, 2.108, 21.688], [7.669, 2.332, 19.372], [1.149, 7.324, 19.813], [3.889, 5.541, 17.907], [5.543, 1.844, 11.435], [9.232, 0.09, 12.535], [10.168, 3.263, 16.291], [6.94, 6.164, 12.518], [8.845, 4.419, 12.003], [8.392, 1.623, 13.194], [8.018, 5.82, 15.817], [6.289, 2.466, 15.249], [1.57, 7.068, 15.195], [4.223, 1.969, 17.988], [8.967, 9.843, 18.199], [0.576, 6.24, 13.81], [2.933, 5.386, 15.849], [9.219, 6.623, 13.779], [7.864, 9.569, 15.955], [6.481, 5.757, 17.69], [2.466, 2.054, 13.049], [2.534, 8.878, 15.689]]}, "run_times": ["melt and quench of 2 cells with the learned potential PET-MAD, 64 runs (163 atoms): 2,871 to 4,697 s each on 4 vCPUs (AMD EPYC).", "r²SCAN relaxation in VASP, 126 runs (163 atoms): 988 to 4,144 s each on 16 vCPUs (AMD EPYC, Intel Xeon).", "HSE06 single point in VASP, 4 runs (163 atoms): 1,244 to 1,640 s each on 16 vCPUs (AMD EPYC, Intel Xeon)."]}